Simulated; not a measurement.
{"formula": "CaWO4", "space_group": "I4_1/a", "property": "dielectric response", "method": {"name": "r²SCAN perturbation theory, at 0 K", "program": "dft", "known_error": "In our tests against measurements, in r²SCAN, electronic permittivities under 5, in transition metals' compounds, were typically 10% off (4 crystals), and static ones under 20 were 4% off (85, mostly measured at room temperature)."}, "notes": ["The indices and the reflectance, at normal incidence, hold well below the gap and above the vibrations, and the polarisability is by Clausius and Mossotti's relation. A single permittivity is a mean over directions, and the single index and the reflectance follow from the mean electronic permittivity. The principal indices are listed lowest first, and the birefringence is their spread.", "Tensors have x along a and y in the plane of a and b, and a Born tensor is that of the atom at its site's listed position, with a row for each direction of the field.", "The listed frequencies are harmonic, at Γ and transverse, with each degenerate set given once. Stability away from Γ wasn't calculated.", "The values leave out spin–orbit coupling.", "The remaining notes are on the crystal's structure and ground state.", "In a wide-gap oxide of Ti, V, Nb, Ta, Mo or W, the gap in r²SCAN is typically 0 to 15% below the measured edge of absorption, by our tests."], "values": {"static_permittivity": 10.3, "electronic_permittivity": 3.6, "ionic_permittivity": 6.73, "refractive_index": 1.9, "principal_refractive_indices": [1.895, 1.895, 1.906], "birefringence": 0.012, "reflectance_below_the_gap": 0.096, "electronic_polarisability_Å3_per_formula_unit": 8.65, "static_permittivity_tensor": [[10.9, 0, 0], [0, 10.9, 0], [0, 0, 9.27]], "electronic_permittivity_tensor": [[3.59, 0, 0], [0, 3.59, 0], [0, 0, 3.63]], "born_charges_e": [{"site": "Ca", "mean": 2.81, "tensor": [[2.9, -0.16, 0], [0.16, 2.9, 0], [0, 0, 2.64]]}, {"site": "W", "mean": 4.6, "tensor": [[4.46, 0.26, 0], [-0.26, 4.46, 0], [0, 0, 4.87]]}, {"site": "O", "mean": -1.85, "tensor": [[-1.61, 0.66, -0.65], [0.71, -2.07, 0.67], [-0.51, 0.79, -1.88]]}], "infrared_active_frequencies_cm-1": [144, 177, 201, 240, 306, 436, 785, 794], "permittivity_that_each_adds": [0.78, 0.1, 2.69, 1.38, 0.75, 0.08, 0.32, 0.63], "other_optical_frequencies_cm-1": [85, 119, 195, 216, 223, 271, 277, 333, 333, 403, 406, 441, 799, 840, 920, 925], "highest_polar_longitudinal_frequency_cm-1": 903}, "measured": ["The measured highest Raman-active phonon that isn't an LO mode is 910 cm⁻¹, by Raman scattering, on a single crystal (Frank et al., Crystals, 2019).", "The measured static permittivity is 9.03, along c, at 295 K, by microwave whispering-gallery modes, on a single crystal (Hartman et al., arXiv:2507.21662, 2025).", "The measured static permittivity is 10.76, in the basal plane, at 295 K, by microwave whispering-gallery modes, on a single crystal (Hartman et al., arXiv:2507.21662, 2025).", "The measured refractive index is 1.892, for light of 2,000 nm polarised along c, by minimum deviation in a prism, on a single crystal (Bond, Journal of Applied Physics, 1965).", "The measured refractive index is 1.879, for light of 2,000 nm polarised in the basal plane, by minimum deviation in a prism, on a single crystal (Bond, Journal of Applied Physics, 1965).", "A measured frequency includes anharmonicity, which a harmonic one leaves out, and a mode that the measurement doesn't see can lie higher.", "A static permittivity can change greatly with temperature where a phonon is soft.", "An index that is measured with visible or near-infrared light lies above its long-wavelength limit, and the more so the nearer the light is to the gap.", "Measured: electronic permittivity 3.65 (scheelite, in the basal plane).", "Measured: electronic permittivity 3.4 (in the basal plane).", "Measured: highest zone-centre phonon 911 cm⁻¹ (room-temperature Raman scattering).", "Measured: highest zone-centre phonon 912 cm⁻¹ (scheelite, quoted from earlier observation).", "Measured: highest zone-centre phonon 912 cm⁻¹ (scheelite, single crystal, Raman, Ag mode).", "Measured: refractive index 1.91 (at 400 nm).", "Measured: refractive index 1.92 (tetragonal, anisotropic).", "Measured: refractive index 1.92 (at 430 nm).", "Measured: size of the birefringence 0.017 (scheelite, at 589 nm).", "Measured: size of the birefringence 0.017 (scheelite, single crystal, natural gem mineral).", "Measured: size of the birefringence 0.016 (scheelite, at 589 nm, natural).", "Measured: static permittivity 10 (ceramic, microwave frequency)."], "structure": {"origin_choice": 2, "cell": {"a": 5.243, "c": 11.341}, "sites": [["Ca", "4a", 0, 0.25, 0.125], ["W", "4b", 0, 0.25, 0.625], ["O", "16f", 0.1535, 0.0087, 0.711]], "relaxed_in": "r²SCAN", "starting_structure": "a calculated one from the Materials Project"}, "ground_state": {"method": "r²SCAN", "program": "dft", "energy_above_hull_meV_per_atom": 0, "magnetic_order": "none"}, "notes_on_the_results": {"notes": ["Of the 6.73 that the ions add to the mean permittivity, 2.69 comes from the vibration at 201 cm⁻¹ (kinetic energy 83% Ca and 12% W), 1.38 from that at 240 cm⁻¹ (75% O and 24% Ca) and 0.78 from that at 144 cm⁻¹ (95% O). The polar vibrations' mean frequency, weighted by what each adds and taken over inverse squares, is 218 cm⁻¹.", "The lowest optical vibration's kinetic energy is 84% W and 14% O, and the highest one's 100% O.", "The structure's symmetry forbids piezoelectricity.", "The remaining notes are on the crystal's structure and ground state.", "The crystal's relaxation began in space group C2/c with 12 atoms in the primitive cell, and ended within 0.03 Å of the higher symmetry of space group I4_1/a.", "An estimate puts this formula's other structure higher. It rests on a stored DFT result in the DFT code's r²SCAN+rVV10, shifted by a fit to the scale of the DFT code's r²SCAN. Only the shift depends on a structure that a learned potential relaxed."]}, "run_times": {"this_property": ["r²SCAN DFPT Γ-point phonons, permittivity and Born charges with their ground state (12 atoms, 75 k-points): 2.5 min on 16 vCPUs (AMD EPYC)."]}}